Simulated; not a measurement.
{"formula": "BaNb2O6", "space_group": "P-31m", "property": "lattice thermal conductivity", "of": {"temperature_K": 300}, "method": {"name": "harmonic phonons by finite displacements in r²SCAN", "program": "Our DFT code for the forces and phonopy 4.13 for the interpolation, with our own scripts for the force constants and sums", "known_error": "In our tests of r²SCAN, 11 of 136 crystals with a measured structure had an imaginary mode, and in 7 crystals whose lowest mode was at 20i to 73i cm⁻¹, VASP's lay within 9 cm⁻¹ of it."}, "notes": ["The remaining notes are on the crystal's structure and ground state.", "In a wide-gap oxide of Ti, V, Nb, Ta, Mo or W, the gap in r²SCAN is typically 0 to 15% below the measured edge of absorption, by our tests."], "caution": "Some of these results are doubtful; see the notes after them.", "structure": {"cell": {"a": 5.352, "c": 5.664}, "sites": [["Ba", "1a", 0, 0, 0], ["Nb", "2d", "1/3", "2/3", 0.5], ["O", "6k", 0.3973, 0, 0.3016]], "relaxed_in": "r²SCAN", "starting_structure": "a calculated one from the Open Quantum Materials Database"}, "values": {"conductivity_W_per_m_K": null}, "ground_state": {"method": "r²SCAN", "program": "our DFT code", "energy_above_hull_meV_per_atom": 16, "magnetic_order": "none"}, "notes_on_the_results": {"notes": ["No conductivity was calculated, since the Boltzmann equation needs every phonon to be real.", "There are imaginary modes at 4 of the 8 wavevectors that were calculated. The lowest calculated mode is 94i cm⁻¹ at Γ. It has 100% of its kinetic energy on Nb, and moves the atoms mostly along c. Nb moves furthest. So the crystal would distort at 0 K, unless zero-point motion prevents it. Heat can make such a structure stable, which harmonic phonons can't show.", "The remaining notes are on the crystal's structure and ground state.", "The crystal lies 16 meV per atom above another structure of this formula, a measured one (COD 1534920) in space group P2_1/c."]}, "run_times": {"this_property": ["Our DFT code, r²SCAN single point, 29 runs: from 10 s (9 atoms, 96 k-points) to 30 s (18 atoms, 48 k-points) on 4 vCPUs (AMD EPYC), summing to 12 min.", "Our DFT code, r²SCAN single point, 25 runs: from 11 s (27 atoms, 32 k-points) to 30 s (54 atoms, 16 k-points) on 16 vCPUs (AMD EPYC), summing to 7.6 min.", "Our DFT code, r²SCAN DFPT permittivity and Born charges with their ground state (9 atoms, 81 k-points, further k-points of its own for the field's response): 21 s on 4 vCPUs (AMD EPYC).", "phonopy, phonon spectrum and thermal properties from given force constants (9 atoms): 4 s on 4 vCPUs (AMD EPYC).", "phonopy, phonon density of states from given force constants (9 atoms): 3 s on 4 vCPUs (AMD EPYC).", "Together these used 2.8 vCPU-hours."]}}